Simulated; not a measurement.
{"formula": "Sc2GaGe2", "space_group": "Immm", "property": "plasma frequency and Fermi velocity", "method": {"name": "r²SCAN", "program": "The DFT code and BoltzTraP2 26.3.1", "known_error": "In our tests on 28 metals, its plasma frequencies missed the measured ones by 13% in the median and were mostly too high, most of all in the magnets Fe and FeSn, at 1.7 and 2.6 times the measured."}, "notes": ["BoltzTraP2 interpolated the bands from 2547 irreducible k-points. The sums over the Fermi surface are at 300 K, without spin–orbit coupling. The plasma frequency is Drude's, unscreened. All electrons are taken to have one mean free path λ, which isn't calculated. Correlations that make electrons heavier are left out."], "values": {"plasma_frequency_eV": 4.5, "rms_fermi_velocity_1e5_m_per_s": 5.69, "resistivity_times_mean_free_path_1e-16_ohm_m2": 14.7, "lowest_plasma_frequency_eV": 3.14, "highest_plasma_frequency_eV": 5.61, "resistivity_times_mean_free_path_along_best_axis_1e-16_ohm_m2": 10.7, "resistivity_times_mean_free_path_along_worst_axis_1e-16_ohm_m2": 24.7}, "structure": {"cell": {"a": 3.892, "b": 5.958, "c": 8.01}, "sites": [["Sc", "4i", 0, 0, 0.2835], ["Ga", "2b", 0, 0.5, 0.5], ["Ge", "4g", 0, 0.2911, 0]], "relaxed_in": "r²SCAN", "starting_structure": "a calculated one from the Alexandria database"}, "ground_state": {"method": "r²SCAN", "program": "dft", "energy_above_hull_meV_per_atom": 43, "magnetic_order": "none"}, "notes_on_the_results": {"notes": ["The plasma frequency is 5.61 eV along b, 4.42 along a and 3.14 along c, with a root mean square of 4.50. On their own k-mesh, these sums have 0.44 states per eV and atom at the Fermi level.", "The resistivity times λ is 10.7 × 10⁻¹⁶ Ω m² along b, 14.2 along a and 24.7 along c, with a harmonic mean of 14.7."]}, "run_times": {"this_property": ["r²SCAN single point with band energies, 5 runs (5 atoms, 576 k-points): from 11 s (bands at 136 k-points) to 20 s (bands at 320 k-points) on 4 vCPUs (AMD EPYC), summing to 83 s.", "r²SCAN single point with band energies, 2 runs (5 atoms, 576 k-points): 8 s (bands at 911 k-points) and 15 s (bands at 2,547 k-points) on 16 vCPUs.", "BoltzTraP2, band interpolation and Boltzmann transport, 4 runs (5 atoms, 4 bands): from 7 s (136 irreducible k-points) to 42 s (2,547 irreducible k-points) on 4 vCPUs (AMD EPYC), summing to 71 s.", "Together these used 16 vCPU-minutes."]}}